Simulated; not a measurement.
{"formula": "Ni3Ge", "space_group": "I4/mmm", "property": "plasma frequency and Fermi velocity", "method": {"name": "r²SCAN", "program": "The DFT code and BoltzTraP2 26.3.1", "known_error": "In our tests on 28 metals, its plasma frequencies missed the measured ones by 13% in the median and were mostly too high, most of all in the magnets Fe and FeSn, at 1.7 and 2.6 times the measured."}, "notes": ["BoltzTraP2 interpolated the bands from 399 irreducible k-points. The sums over the Fermi surface are at 300 K, without spin–orbit coupling. The plasma frequency is Drude's, unscreened. All electrons are taken to have one mean free path λ, which isn't calculated. Correlations that make electrons heavier are left out."], "values": {"plasma_frequency_eV": 5.27, "rms_fermi_velocity_1e5_m_per_s": 4.73, "resistivity_times_mean_free_path_1e-16_ohm_m2": 8.68, "lowest_plasma_frequency_eV": 4.46, "highest_plasma_frequency_eV": 6.59, "resistivity_times_mean_free_path_along_best_axis_1e-16_ohm_m2": 5.58, "resistivity_times_mean_free_path_along_worst_axis_1e-16_ohm_m2": 12.0}, "structure": {"cell": {"a": 3.609, "c": 6.781}, "sites": [["Ni", "2a", 0, 0, 0], ["Ni", "4d", 0, 0.5, 0.25], ["Ge", "2b", 0, 0, 0.5]], "relaxed_in": "r²SCAN", "starting_structure": "a calculated one from the Open Quantum Materials Database"}, "ground_state": {"method": "r²SCAN", "program": "dft", "energy_above_hull_meV_per_atom": 44, "magnetic_order": "none"}, "notes_on_the_results": {"notes": ["The plasma frequency is 4.46 eV in the ab plane and 6.59 along c, with a root mean square of 5.27. On their own k-mesh, these sums have 0.52 states per eV and atom at the Fermi level.", "The resistivity times λ is 12.0 × 10⁻¹⁶ Ω m² in the ab plane and 5.58 along c, with a harmonic mean of 8.68.", "The remaining notes are on the crystal's structure and ground state.", "The crystal lies 44 meV per atom above another structure of this formula, one from the Materials Project in space group Pm-3m."]}, "run_times": {"this_property": ["r²SCAN single point with band energies, 3 runs (4 atoms, 972 k-points): from 9 s (bands at 153 k-points) to 12 s (bands at 320 k-points) on 4 vCPUs (AMD EPYC), summing to 32 s.", "BoltzTraP2, band interpolation and Boltzmann transport, 2 runs (4 atoms, 4 bands): 12 s (153 irreducible k-points) and 13 s (399 irreducible k-points) on 4 vCPUs (AMD EPYC).", "Together these used 3.8 vCPU-minutes."]}}